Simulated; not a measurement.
{"formula": "BaMg2Sn2", "space_group": "I4/mmm", "property": "Mössbauer parameters", "of": {"nucleus": "119Sn"}, "method": {"name": "r²SCAN", "program": "dft", "known_error": "In our tests its isomer shifts missed 27 measured ones by 0.12 mm/s on average, and its splittings were typically a quarter off, and too large for tin(II)."}, "notes": ["The parameters are for atoms at rest. Velocities are for the γ ray of 23.87 keV. The splitting has the sign of eQVzz, for the excited level's tabulated quadrupole moment Q of −132 mb (Stone, IAEA, INDC(NDS)-0833, 2021).", "The isomer shift is against CaSnO₃ or SnO₂, from the density at the nucleus by a straight line that is fitted to the measured shifts of 27 sites. How well it ranks similar crystals hasn't been tested.", "Spin–orbit coupling is left out, which can move the gradients at and beside Sn. In our tests it moved some heavy elements' by next to nothing, and Bi's in Bi₂Se₃ by over half."], "values": {"sites": {"Sn": {"isomer_shift_mm_per_s": 1.89, "quadrupole_splitting_mm_per_s": -1.51, "Vzz_1e21_V_per_m2": 18.2, "asymmetry": 0, "Vzz_axis": "along c (towards a neighbouring Sn)"}}}, "structure": {"cell": {"a": 4.903, "c": 12.296}, "sites": [["Ba", "2a", 0, 0, 0], ["Mg", "4d", 0, 0.5, 0.25], ["Sn", "4e", 0, 0, 0.3809]], "relaxed_in": "r²SCAN", "starting_structure": "a calculated one from the Alexandria database"}, "ground_state": {"method": "r²SCAN", "program": "dft", "energy_above_hull_meV_per_atom": 0, "magnetic_order": "none"}, "notes_on_the_results": {"notes": ["By Löwdin's projections, Sn's valence shell holds 1.53 s and 3.69 p electrons, of which the p orbital along the axis of Vzz holds 1.00 electrons, and the two across it 1.34 each on average. These counts move charge from anions to cations, so they compare only between sites with like neighbours, and to about 0.03 electron. In our tests such counts followed large changes of a gradient, but not always those of about 10%. In a few test crystals an s electron was worth about +3.6 mm/s of shift, and a p electron −0.4."]}, "run_times": {"this_property": ["r²SCAN single point with electric field gradients (5 atoms, 3,087 k-points): 10 s on 16 vCPUs (AMD EPYC).", "r²SCAN single point with electric field gradients (5 atoms, 1,600 k-points): 12 s on 4 vCPUs (AMD EPYC).", "r²SCAN single point (5 atoms, 576 k-points): 9 s on 4 vCPUs (AMD EPYC).", "Together these used 4.1 vCPU-minutes."]}}